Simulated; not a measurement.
{"title": "The resistivity that dilute S adds to Ir", "method": "Plane-wave PAW DFT in our DFT code, at 570 eV with a Fermi–Dirac smearing of 0.1 eV. In a small cell of 64 sites, r²SCAN relaxed each defect from one or more shaken starts with no symmetry, and the lowest end was searched for lower electronic and magnetic states in each functional but LAK, which is run without spin, and only where r²SCAN finds no moment. A moment that gains under 0.01 eV is dropped. That form, and up to two within 0.2 eV of it, were then relaxed with their symmetry held in a large cell of 216 sites at the crystal's own lattice, which chose between them. The resistivity is that of a lone defect in the infinite metal, to all orders in the large cell's self-consistent potential (on 3×3×3 k-points), and is averaged over its equivalent sites and orientations. One at.% is one defect for each 100 of the crystal's atoms. PBEsol, RPBE and LAK take the same structure, scaled to their own volume of the crystal. It's the cold, dilute limit, with no phonons, clusters or Kondo effect, and with no spin–orbit coupling unless that is named.", "our tests": "In our r²SCAN tests on about ten symmetric defects in six good metals, a denser mesh or a smearing of 0.04 eV changed the resistivity by at most 2%, and a cell of half the size by at most 4% (or 5% for one very weak scatterer). On 28 impurities' places, about twice as many fresh starts of the same kinds found nothing lower by more than about 0.01 eV, but other kinds of start often did. The functionals' spread is no bound on the error. Every guest between the sites also had a separate search, which began with it in a host atom's place. That found a lower form for about one in twelve, all in compounds, and their records give that form or tell of it. About half of all the guests between the sites also had a wider search in VASP, which led to a form lower than ours for about 4% of them, so some of the rest probably have one too. Where H, B, C, N, O, F, P, S, Cl or Ar stands for a host atom, it was also searched from farther off that site. That found a lower form or pair at about one site in five, as their records say. Other guests had that search only in a few roomy hosts. About 600 of the searched sites also had a wider search in VASP, which led to a still lower form or pair at about 4% of them, so some of the rest probably have one too.", "lab check": "This method passed its lab check on elemental metals. The main method differed from the measured residual resistivities of 67 solutes and vacancies, in 12 elemental metals, by 30% on average, where our limit for passing is 35%. The 6 vacancies were off by a factor of 1.6 on average (5 too high), and the 12 solutes in cobalt by a factor of 1.6 on average (11 too low). The worst was a magnetic solute, too low by a factor of 4.9 in r²SCAN, but within a quarter in three other functionals. The main method differed from 6 less certain values, among them Ru's only two, by a factor of 2.3 on average. We found no measurement for Rh, Ir or a compound.", "host": {"formula": "Ir", "structure": "fcc", "space group": "Fm-3m (225)", "a, b and c in r²SCAN, Å": [3.846, 3.846, 3.846]}, "defects": [{"defect": "S between the sites", "the added resistivity in the dilute limit, in µΩ·cm per at.%, as a mean over directions": {"r²SCAN": 4.99, "PBEsol": 4.91, "RPBE": 5.01, "LAK": 5.27}, "the methods' range, as % of their mean": 7, "that resistivity from the small cell, in r²SCAN": {"relaxed": 4.62, "relaxed, with spin–orbit coupling": 5.57}, "the relaxed defect, in r²SCAN": {"nearest atoms' distances from it, Å (and those of their sites in the perfect crystal)": ["6 Ir at 2.17 (1.92)"], "largest move of a host atom, Å": 0.24, "swelling of the crystal at a fixed number of sites, Å³, from the stress": 19.4, "Bader charge, e": -0.2}, "search": {"starts": 3, "of which ended in this form": 2, "next lowest ends, in r²SCAN": [{"eV higher, in the small cell": 1.22, "nearest atoms": {"Ir": 4}, "shortest distance, Å": 2.04}]}, "doubts": ["Some of these results are doubtful; see the notes after them."], "notes_on_the_results": {"doubts": ["Spin–orbit coupling, which these values lack, raises the small cell's by 21%."]}}, {"defect": "S on the Ir site", "the added resistivity in the dilute limit, in µΩ·cm per at.%, as a mean over directions": {"r²SCAN": 4.94, "PBEsol": 4.87, "RPBE": 4.9, "LAK": 5.08}, "the methods' range, as % of their mean": 4, "that resistivity from the small cell, in r²SCAN": {"relaxed": 4.95, "with the host's atoms left on their sites": 4.74, "relaxed, with spin–orbit coupling": 5.56}, "the relaxed defect, in r²SCAN": {"nearest atoms' distances from it, Å (and those of their sites in the perfect crystal)": ["4 Ir at 2.34 (2.32)", "4 Ir at 2.83 (2.79)"], "largest move of a host atom, Å": 0.05, "distance from the site's middle, Å": 0.62, "swelling of the crystal at a fixed number of sites, Å³, from the stress": 2.6, "Bader charge, e": -0.18}, "search": {"starts": 2, "of which ended in this form": 2}}], "where it sits": {"about": "Each place's energy over the lowest one's, in eV, with any host atom that it replaces returned to the crystal. Vibrations are left out, and this doesn't say how much dissolves.", "between the sites": {"r²SCAN": 2.47, "PBEsol": 2.58, "RPBE": 2.3}, "on the Ir site": {"r²SCAN": 0.0, "PBEsol": 0.0, "RPBE": 0.0}}, "series": ["The resistivity of S between the sites in conductors for wiring", "The resistivity of foreign atoms between the sites of Ir", "The resistivity of S in place of an atom in conductors for wiring", "The resistivity of foreign atoms on the Ir site of Ir"], "structures, in r²SCAN": {"crystal": {"primitive vectors, Å": [[0.0, 1.9228, 1.9228], [1.9228, 0.0, 1.9228], [1.9228, 1.9228, 0.0]], "atoms, Å": ["Ir 0 0 0"], "supercell, in primitive vectors": [[6, 0, 0], [0, 6, 0], [0, 0, 6]]}, "S between the sites": {"place in the crystal, Å": [1.923, 1.923, 1.923], "nearest atoms, from there": ["S 0 0 0", "Ir 0 0 -2.167", "Ir 0 -2.167 0", "Ir 2.167 0 0", "Ir -2.167 0 0", "Ir 0 2.167 0", "Ir 0 0 2.167", "Ir -1.945 -1.945 -1.945", "Ir 1.945 1.945 -1.945", "Ir 1.945 -1.945 1.945", "Ir 1.945 1.945 1.945", "Ir -1.945 -1.945 1.945", "Ir -1.945 1.945 -1.945", "Ir -1.945 1.945 1.945", "Ir 1.945 -1.945 -1.945"]}, "S on the Ir site": {"place in the crystal, Å": [0.0, 0.0, 0.0], "nearest atoms, from there": ["S 0 0.621 0", "Ir -1.922 -1.937 0", "Ir 0 -1.937 1.922", "Ir 0 -1.937 -1.922", "Ir 1.922 -1.937 0", "Ir 1.946 1.924 0", "Ir 0 1.924 -1.946", "Ir 0 1.924 1.946", "Ir -1.946 1.924 0", "Ir 1.945 -0.034 1.945", "Ir -1.945 -0.034 -1.945", "Ir -1.945 -0.034 1.945", "Ir 1.945 -0.034 -1.945", "Ir 0 -3.823 0", "Ir 0 -0.019 3.829", "Ir -3.829 -0.019 0", "Ir 3.829 -0.019 0", "Ir 0 -0.019 -3.829", "Ir 0 3.872 0"]}}, "run_times": ["r²SCAN relaxation of the perfect crystal in our DFT code (1 atoms): 4 s on 8 vCPUs (AMD EPYC).", "r²SCAN relaxations from several starts, without symmetry, in our DFT code, 2 runs (64 to 65 atoms): 985 to 1,859 s each on 16 vCPUs (Intel Xeon).", "r²SCAN search for lower electronic states in our DFT code, 2 runs (64 to 65 atoms): 1,371 to 1,393 s each on 16 vCPUs (AMD EPYC).", "PBEsol stresses of the perfect crystal, for its volume, in our DFT code (1 atoms): 7 s on 8 vCPUs (AMD EPYC).", "PBEsol search for lower electronic states in our DFT code, 2 runs (64 to 65 atoms): 508 to 612 s each on 16 vCPUs (AMD EPYC).", "RPBE stresses of the perfect crystal, for its volume, in our DFT code (1 atoms): 7 s on 8 vCPUs (AMD EPYC).", "RPBE search for lower electronic states in our DFT code, 2 runs (64 to 65 atoms): 430 to 646 s each on 16 vCPUs (AMD EPYC).", "r²SCAN relaxation in our DFT code, 2 runs (216 to 217 atoms): 281 to 911 s each on 16 vCPUs (AMD EPYC).", "r²SCAN residual resistivity in our DFT code, 5 runs (64 to 217 atoms): 90 to 533 s each on 16 vCPUs (AMD EPYC).", "PBEsol residual resistivity in our DFT code, 2 runs (216 to 217 atoms): 441 to 565 s each on 16 vCPUs (AMD EPYC).", "RPBE residual resistivity in our DFT code (217 atoms): 414 s on 16 vCPUs (AMD EPYC).", "LAK stresses of the perfect crystal, for its volume, in our DFT code (1 atoms): 8 s on 8 vCPUs (AMD EPYC).", "LAK residual resistivity in our DFT code (217 atoms): 568 s on 16 vCPUs (AMD EPYC).", "r²SCAN+SOC residual resistivity in our DFT code, 2 runs (64 to 65 atoms): 481 to 854 s each on 16 vCPUs (AMD EPYC).", "r²SCAN single point on the perfect supercell in our DFT code, 2 runs (64 to 216 atoms): 8 to 32 s each on 16 vCPUs (AMD EPYC).", "PBEsol single point on the perfect supercell in our DFT code (216 atoms): 30 s on 16 vCPUs (AMD EPYC).", "RPBE single point on the perfect supercell in our DFT code (216 atoms): 29 s on 16 vCPUs (AMD EPYC).", "r²SCAN stresses of the perfect crystal, for its volume, in our DFT code (1 atoms): 6 s on 8 vCPUs (AMD EPYC).", "RPBE residual resistivity in our DFT code, in which at least one calculation stopped for want of memory: 462 s on 16 vCPUs (AMD EPYC).", "RPBE residual resistivity in our DFT code (216 atoms): 21 s on one H200.", "LAK residual resistivity in our DFT code, in which at least one calculation stopped for want of memory: 283 s on 16 vCPUs (AMD EPYC).", "LAK residual resistivity in our DFT code (216 atoms): 27 s on one H200."]}